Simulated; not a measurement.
{"formula": "Ni(NO3)3", "space_group": "Ima2", "property": "relaxed structure and formation energy", "method": {"name": "r²SCAN+U (U = 2.4 eV on Ni)", "program": "dft", "known_error": "On oxides and halides with a U in our tests, it missed measured formation enthalpies by 0.03 eV per atom and volumes by 1% on average. Its competing phases and elements may have used one too. Put on one zero, their energies agreed within 0.13 meV per atom in nine of ten, but about one magnetic run in fifty ended in another state."}, "notes": ["The hull is built from a list of measured and predicted phases of these elements, in the same method. Most of those were relaxed by a learned potential and then loosely by DFT, which in a few left the potential's cell as it was.", "The energies of the metals with a U, and of O₂, F₂ and Cl₂, each have a shift that is fitted to measured formation enthalpies.", "A label such as N1 counts that element's sites, in the structure's order.", "The formation energy is relative to Ni's fitted energy, N₂ molecules and O₂'s fitted energy.", "Our list of phases has no other structure of this formula, so none was compared.", "r²SCAN+U can choose the wrong magnetic order, or give one to a crystal that really has none."], "caution": "Some of these results are doubtful; see the notes after them.", "structure": {"cell": {"a": 11.747, "b": 8.186, "c": 8.562}, "sites": [["Ni", "4a", 0, 0, 0], ["N", "4b", 0.25, 0.0018, 0.0025], ["N", "8c", 0.0023, 0.7234, 0.2304], ["O", "4b", 0.25, 0.6445, 0.515], ["O", "8c", 0.0449, 0.6445, 0.6807], ["O", "8c", 0.0471, 0.6792, 0.3593], ["O", "8c", 0.0711, 0.1472, 0.6645], ["O", "8c", 0.1598, 0.0878, 0.9957]], "relaxed_in": "r²SCAN+U (U = 2.4 eV on Ni)", "before_relaxation": {"source": "a calculated one from the Alexandria database", "space_group": "Cc", "cell": {"a": 14.022, "b": 6.917, "c": 8.721, "beta": 122.01}, "sites": [["Ni", "4a", 0, 0.2221, 0], ["N", "4a", 0.0529, 0.4558, 0.7604], ["N", "4a", 0.2466, 0.1095, 0.2733], ["N", "4a", 0.4366, 0.3515, 0.7692], ["O", "4a", 0.0013, 0.312, 0.7755], ["O", "4a", 0.0201, 0.4992, 0.0965], ["O", "4a", 0.1287, 0.4558, 0.3909], ["O", "4a", 0.1625, 0.1215, 0.1095], ["O", "4a", 0.2531, 0.0258, 0.87], ["O", "4a", 0.3203, 0.2396, 0.3237], ["O", "4a", 0.3748, 0.2087, 0.7068], ["O", "4a", 0.44, 0.4481, 0.8957], ["O", "4a", 0.4998, 0.405, 0.7118]]}}, "values": {"formation_energy_eV_per_atom": -0.425, "energy_above_hull_meV_per_atom": 51, "band_gap_eV": 0.0, "states_at_fermi_level_per_eV_per_atom": 0.13, "unenhanced_sommerfeld_coefficient_mJ_per_K2_per_mol_of_atoms": 0.29, "density_g_per_cm3": 1.97, "volume_Å3_per_atom": 15.83, "magnetic_order": "ferromagnetic", "kind_of_order_is_decided_in_this_method": true, "net_moment_μB_per_formula_unit": 1.0, "dimensions_of_bonding": 3, "is_polar": true, "nearest_neighbours_Å": {"N–O": 1.2, "Ni–O": 1.98}, "neighbours": {"Ni": "6 O (2 at 1.98, 2 at 2.01 and 2 at 2.02 Å) [NiO₆ octahedron, angles 80 to 105°]", "N1 and N2": "3 O at 1.20 to 1.28 Å", "O1 and O4": "1 N at 1.20 Å", "O2, O3 and O5": "1 N at 1.27 to 1.28 Å and 1 Ni at 1.98 to 2.02 Å (N–O–Ni 125 to 131°)"}, "lowest_mixture_of_other_formulas": [{"formula": "Ni(NO3)2", "space_group": "Pa-3", "share_of_atoms": 0.692, "formation_energy_eV_per_atom": -0.596, "structure_is_from": "the Materials Project"}, {"formula": "N2O4", "space_group": "Im-3", "share_of_atoms": 0.231, "formation_energy_eV_per_atom": -0.275, "structure_is_from": "the Materials Project"}, {"formula": "O2", "share_of_atoms": 0.077}], "energy_above_that_mixture_meV_per_atom": 51}, "notes_on_the_results": {"notes": ["DFT reaches this structure both by itself and after a learned potential has taken the relaxation's first steps. No distortion of lower symmetry was looked for, except any that an order of spins or orbitals brings, so the crystal may be unstable against one.", "The states at the Fermi level are averaged over about 0.1 eV. Its bands overlap so little that this average may be what gives it most of them, so they and the Sommerfeld coefficient are only rough.", "The crystal's relaxation began in space group Cc with 26 atoms in the primitive cell, and ended within 0.03 Å of the higher symmetry of space group Ima2.", "Through its 6 O, Ni shares corners with 6 N. Through its 3 O, each N shares corners with 2 Ni.", "Occupations of the d shells' natural orbitals, out of 1 for each spin, with U = 2.4 eV on Ni: Ni, majority 0.99 × 3, 0.93 × 2 and minority 0.99 × 3, 0.17 × 2.", "The electrons with a U may settle in several states, and this is the lowest that a search found in this cell.", "It has no gap, as the valence and conduction bands overlap, by at least 0.11 eV.", "The crystal comes out as a metal with its U, which suits insulators: a U favours moments, and an order of charges or orbitals that would open a gap can be missed."]}, "run_times": {"relaxation_and_ground_state": ["The learned potential PET-OMat, first guess at the structure, which DFT may not use (26 atoms): 27 s on 4 vCPUs (AMD EPYC).", "r²SCAN+U single point, 21 runs: from 13 s (26 atoms, 24 k-points, spin-polarised) to 1.8 min (52 atoms, 64 k-points, spin-polarised, light settings) on 16 vCPUs (AMD EPYC), summing to 13 min.", "r²SCAN+U single point, 2 runs (26 atoms, 16 k-points, spin-polarised, light settings): 28 to 38 s each on 4 vCPUs (Intel Xeon).", "r²SCAN+U search for the lowest filling of the orbitals, 3 runs (26 atoms, spin-polarised, light settings): from 47 s (9 k-points) to 2.8 min (12 k-points) on 4 vCPUs (Intel Xeon), summing to 4.8 min.", "r²SCAN+U relaxation, 10 runs: from 26 s (26 atoms, 48 k-points, spin-polarised, 2 steps) to 8.4 min (52 atoms, 60 k-points, spin-polarised, 22 steps) on 16 vCPUs (AMD EPYC), summing to 39 min.", "r²SCAN+U single point with band energies, 4 runs (26 atoms, 6×6×6 k-mesh, spin-polarised): from 81 s (bands at 12 k-points) to 1.7 min (bands at 52 k-points) on 16 vCPUs (AMD EPYC), summing to 6.2 min.", "Together these used 16 vCPU-hours."]}}